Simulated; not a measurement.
{"formula": "CsBePaSe4", "space_group": "P2_1/m", "property": "electric field gradients and quadrupole couplings", "method": {"name": "r²SCAN+rVV10", "program": "dft", "known_error": "In our tests on 74 crystals, 83 quadrupole couplings of various elements lay typically 10% from the measured ones, and within 25% four times in five, though small ones can be far off."}, "notes": ["The gradients are for atoms at rest. Vzz is the tensor's principal value of largest size. A coupling is the size of eQVzz/h, for the isotope's tabulated quadrupole moment Q (Stone, IAEA, INDC(NDS)-0833, 2021). A site's number counts its element's sites in the structure's order. The gradients are calculated with harder PAW data than usual, which can change the gradients at elements other than Pa by about a tenth.", "Spin–orbit coupling is left out, which can move the gradients at and beside Pa. In our tests it moved some heavy elements' by next to nothing, and Bi's in Bi₂Se₃ by over half.", "The remaining notes are on the crystal's structure and ground state.", "Few compounds of Pa have been made, so a missing competing phase is likelier than usual.", "With spin–orbit coupling a gap in r²SCAN+rVV10 is usually too narrow, so it needn't be nearer the real one than the gap without."], "caution": "Some of these results are doubtful; see the notes after them.", "structure": {"cell": {"a": 6.339, "b": 6.75, "c": 9.508, "beta": 107.83}, "sites": [["Cs", "2e", 0.1981, 0.25, 0.4484], ["Be", "2e", 0.1275, 0.25, 0.8417], ["Pa", "2e", 0.683, 0.25, 0.9458], ["Se", "2e", 0.1337, 0.25, 0.0747], ["Se", "2e", 0.7878, 0.25, 0.6871], ["Se", "4f", 0.3283, 0.5071, 0.8047]], "relaxed_in": "r²SCAN+rVV10", "starting_structure": "a calculated one from the Alexandria database"}, "values": {"sites": {"Cs": {"Vzz_1e21_V_per_m2": 5.47, "asymmetry": 0.8, "isotope": "133Cs", "quadrupole_coupling_size_MHz": 0.454, "highest_NQR_line_MHz": 0.091}, "Be": {"Vzz_1e21_V_per_m2": 0.127, "asymmetry": 0.76, "isotope": "9Be", "quadrupole_coupling_size_MHz": 0.162, "highest_NQR_line_MHz": 0.088}, "Pa": {"Vzz_1e21_V_per_m2": -36.9, "asymmetry": 0.98}, "Se1": {"Vzz_1e21_V_per_m2": -7.52, "asymmetry": 0.42}, "Se2": {"Vzz_1e21_V_per_m2": 8.94, "asymmetry": 0.01}, "Se3": {"Vzz_1e21_V_per_m2": 4.31, "asymmetry": 0.57}}}, "ground_state": {"method": "r²SCAN+rVV10", "program": "dft", "energy_above_hull_meV_per_atom": 36, "magnetic_order": "none"}, "notes_on_the_results": {"notes": ["Where the asymmetry is near 1, Vzz's sign and axis say little.", "The remaining notes are on the crystal's structure and ground state.", "At its size, the gap in r²SCAN+rVV10 is typically 20 to 40% too narrow, by our tests, and can be under half the real one."]}, "run_times": {"this_property": ["r²SCAN+rVV10 single point with electric field gradients (14 atoms, 96 k-points, 800 eV cutoff): 1.9 min on 16 vCPUs (Intel Xeon)."]}}